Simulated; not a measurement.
{"subject": "Diffusion of one Mo adatom at a close-packed step, with Cu in every second site of its edge, of Mo(110)", "series": ["Mo adatoms at a close-packed step of Mo(110), with a solute in its edge, in which the solute changes"], "substrate": "The cell has Cu₂Mo₇₈ and one adatom, in 10.89 × 11.76 Å at 90°, and is 24.7 Å high. It was cut from the bcc crystal (a = 3.143 Å in r²SCAN+rVV10), with close-packed rows along x, and its lowest 40 atoms are held. The slab is the vicinal (5 4 1) face, whose straight steps have no kinks and lie only four or five rows apart. The added element's arrangement is a chosen model, and wasn't compared with others, such as mixed, clustered or misfitted ones. The clean slab was relaxed in each semilocal method, also from one random shake, which found nothing lower by over 0.02 eV. No other reconstruction was tried, whatever the real face does.", "method": {"r²SCAN+rVV10": "Plane-wave PAW in the DFT code, with a cutoff of 450 eV (the middle of a smooth one), 3 × 3 k-points centred on Γ, Gaussian smearing of 0.15 eV extrapolated to zero, and a dipole correction. Spin is collinear, with a free moment. Each site and saddle is converged to 0.03 eV/Å on DFT's own forces, and each saddle's DFT curvature along its path is negative or nearly zero, unless a doubt says otherwise. Forces had an SCF tolerance of 1e-6 eV an atom, which is looser than the default. Each energy had the default, and the program's search for lower electronic states. In a magnetic slab that search keeps the order of the slab's moments.", "PBEsol": "Converged in the same way at its own lattice constant (-0.4%), with a cutoff of 420 eV. r²SCAN+rVV10's points didn't give its barriers, so it had a search of its own, from those paths.", "RPBE": "Converged in the same way at its own lattice constant (+1.0%), with a cutoff of 420 eV. Its points began at r²SCAN+rVV10's, and it had no search of its own for other sites or paths.", "search": "The learned potential PET-MAD-S v1.6.0 and then PET-OMAD-S v1.0.0, corrected to this case's 83 r²SCAN+rVV10 points, proposed the structures. From 36 unlike places it found 9 sites and traced 12 paths between sites, and 5 exchanges with one surface atom, of which DFT followed the lowest if it came within about 0.6 eV of the hops. Every energy here is DFT's, but which sites a saddle joins, and the stability of each point in other directions, rest on that corrected potential.", "left_out": "The energies have no zero-point or thermal part, and no spin–orbit coupling. The cell is neutral, and the surface has no defects but those named."}, "known_errors": ["Against 5 measured barriers along steps, r²SCAN+rVV10's median error is 35% (0.27 eV), and against 10 measured Ehrlich–Schwoebel barriers it is 0.15 eV (120% of their mean size), with 0.68 eV the worst. PBEsol's are 39% and 136%, and RPBE's 30% and 98%. Always guessing the median measured value would err by 18% and 0.05 eV (44%), so both miss our marks. It was noticed afterwards that one measured descent probably counts from a trap at the step's brink. Counted so, r²SCAN+rVV10's median error falls to 0.10 eV (85%), which still misses. Real steps have kinks, at which descent can be easier. On flat faces, mostly of metals, r²SCAN+rVV10's barriers have a median error of 26% against 87 measurements, which misses our mark of 20%.", "Against 26 measured adsorption energies of metal atoms, nearly all on metals, r²SCAN+rVV10's median error is 26% (0.53 eV; always guessing the measured median gives 15%), and it binds too strongly in 21. That misses our mark of 10%.", "A harder search from other starts, begun on another potential, was made for 7 random cases of this sort (1 slower one had not ended, and may do worse). It changed none of 27 barriers by over 0.03 eV, and 1 more had a value in only one of the searches. Rearranged structures are only met by chance, and it met one over 0.1 eV below the usual search's lowest in none of those cases.", "In 4 random cases at steps, one more layer with a finer k-mesh and more vacuum changed barriers by a mean of 0.02 eV (4% of their mean size) and at most 0.05 eV, and adsorption energies by a mean of 0.01 eV (1% or less of their mean size) and at most 0.01 eV. It changed one case's Ehrlich–Schwoebel barriers by more, from +0.09 to -0.06 eV by a hop, and from -0.07 to -0.16 by exchange. Wider terraces weren't tried. "], "meanings": "An adsorption energy is from the clean slab and the free atom, and is negative where the atom binds. The terrace's hop runs along the step, between the first and second rows behind the edge's own. A barrier for descending counts from the lowest site at the brink, or from the terrace's if the brink has none. An Ehrlich–Schwoebel barrier is the descent's saddle less that of the terrace's hop. In an exchange the adatom takes the place of an atom of the edge, and pushes it out to the step's foot. Exchange on the terrace and along the foot isn't covered, though on some (100) faces it is the terrace's easier move.", "doubts": ["Some of these results are doubtful; see the notes after them."], "energies_eV": {"barrier for hopping on the terrace": {"r²SCAN+rVV10": 0.635, "RPBE": 0.626}, "barrier for hopping along the step's foot": {"r²SCAN+rVV10": 0.685, "PBEsol": 0.71, "RPBE": 0.667}, "barrier for descending by a hop": {"r²SCAN+rVV10": 1.7, "PBEsol": 1.949, "RPBE": 1.755}, "Ehrlich–Schwoebel barrier, by a hop": {"r²SCAN+rVV10": 1.634, "PBEsol": 1.795, "RPBE": 1.642}, "barrier for descending by exchange": {"r²SCAN+rVV10": 0.411, "RPBE": 0.453}, "Ehrlich–Schwoebel barrier, by exchange": {"r²SCAN+rVV10": 0.345, "RPBE": 0.34}, "energy at the step's foot, from the terrace": {"r²SCAN+rVV10": -0.687, "PBEsol": -0.698, "RPBE": -0.552}, "adsorption energy at the step's foot": {"r²SCAN+rVV10": -5.424, "PBEsol": -6.557, "RPBE": -5.179}, "adsorption energy in the rearranged structure": {"r²SCAN+rVV10": -5.921}}, "not_found": ["The barrier for descending by exchange isn't given in PBEsol. Its saddle lies 0.26 eV above the lowest site, but it begins at another site, and in PBEsol the lowest way to there that was traced takes about 0.40 eV."], "agreement_between_methods": ["The barrier for hopping along the step's foot spans 0.043 eV among these 3 methods, or 6% of their mean size.", "The adsorption energy at the step's foot spans 1.378 eV among these 3 methods, or 24% of their mean size.", "Of descent by a hop and descent by exchange, descent by exchange is lower in r²SCAN+rVV10 and RPBE.", "They agree on the sign of each energy that more than one of them gives."], "rates_per_second": {"about": "At 25, 100, 250 and 400 °C, for crossing one copy of that saddle from the site that its barrier counts from, by transition-state theory with no tunnelling or recrossing. Every method takes r²SCAN+rVV10's prefactors, which treat the adatom alone, on a held slab, as a quantum harmonic oscillator. The prefactors haven't been checked against measurements, and an error of 0.1 eV in a barrier changes a rate 49-fold at 25 °C and 5.6-fold at 400 °C.", "hopping on the terrace": {"prefactor": "2.0e12, 2.0e12, 2.0e12, 2.0e12 (from vibrations of 1.8, 4.1 and 7.2 THz at the site, and 3.7 and 7.1 THz across the saddle)", "r²SCAN+rVV10": "3.7e1, 5.4e3, 1.5e6, 3.5e7", "PBEsol": "7.3e0, 1.5e3, 6.1e5, 1.7e7", "RPBE": "5.3e1, 7.1e3, 1.9e6, 4.1e7", "fastest_over_slowest": "7.3, 4.9, 3.1, 2.4"}, "hopping along the step's foot": {"prefactor": "2.7e12, 2.7e12, 2.7e12, 2.7e12 (from vibrations of 2.4, 3.2 and 6.5 THz at the site, and 2.9 and 6.5 THz across the saddle)", "r²SCAN+rVV10": "7.2e0, 1.5e3, 6.8e5, 2.0e7", "PBEsol": "2.7e0, 7.0e2, 3.9e5, 1.3e7", "RPBE": "1.4e1, 2.7e3, 1.0e6, 2.7e7", "fastest_over_slowest": "5.3, 3.8, 2.6, 2.1"}, "descending by a hop": {"prefactor": "4.3e12, 4.2e12, 4.2e12, 4.1e12 (from vibrations of 2.1, 3.9 and 7.2 THz at the site, and 3.2 and 4.4 THz across the saddle)", "r²SCAN+rVV10": "7.9e-17, 4.6e-11, 1.7e-4, 7.7e-1", "PBEsol": "4.9e-21, 2.0e-14, 7.0e-7, 1.1e-2", "RPBE": "9.2e-18, 8.3e-12, 5.1e-5, 3.0e-1", "fastest_over_slowest": "1.6e4, 2.3e3, 2.5e2, 73"}, "descending by exchange": {"prefactor": "2.0e12, 2.0e12, 2.0e12, 2.0e12 (assumed to be that for hopping on the terrace, so these rates may be tenfold off or more)", "r²SCAN+rVV10": "2.3e5, 5.7e6, 2.2e8, 1.7e9", "RPBE": "4.5e4, 1.5e6, 8.7e7, 8.2e8", "fastest_over_slowest": "5.1, 3.7, 2.5, 2.1"}}, "sites_and_saddles_in_r²SCAN+rVV10": {"terrace site": {"nearest_neighbours_A": "1 Mo at 2.35, 1 Mo at 2.37, 1 Mo at 2.74", "distance_beyond_the_edge's_row_A": -3.78, "height_over_the_edge's_row_A": 1.91, "most_displaced_atom_of_the_slab": "Mo, by 0.09 Å", "adatom's_Bader_charge_e": -0.13, "adatom's_Hirshfeld_moment_muB": 0.0, "cell's_moment_muB": 1.1, "change_in_the_work_function_eV": -0.3, "atoms_around_the_adatom_A": "Mo 0.00 0.00 0.00; Mo -0.82 -1.62 -1.50; Mo 1.00 0.87 -1.97; Mo -1.76 0.92 -1.89; Mo 1.91 -1.68 -1.47; Mo 0.07 -0.78 -3.86"}, "saddle on the terrace": {"energy_over_the_terrace_site_eV": 0.635, "nearest_neighbours_A": "1 Mo at 2.32, 1 Mo at 2.36", "distance_beyond_the_edge's_row_A": -3.67, "height_over_the_edge's_row_A": 1.93, "most_displaced_atom_of_the_slab": "Mo, by 0.15 Å", "adatom's_Bader_charge_e": -0.09, "adatom's_Hirshfeld_moment_muB": 0.01, "cell's_moment_muB": 1.21, "change_in_the_work_function_eV": -0.27, "adatom's_rough_share_of_the_motion_along_the_path": 0.94, "atoms_around_the_adatom_A": "Mo 0.00 0.00 0.00; Mo -0.40 1.07 -2.02; Mo 0.51 -1.68 -1.57; Mo -2.16 -1.40 -1.50; Mo 2.28 0.93 -1.92; Mo 3.20 -1.49 -1.53; Mo -3.14 1.03 -1.98; Mo -1.32 -0.70 -3.86; Mo 1.41 -0.65 -3.87"}, "site at the brink": {"energy_over_the_terrace_site_eV": 0.569, "nearest_neighbours_A": "1 Mo at 2.27, 1 Mo at 2.35", "distance_beyond_the_edge's_row_A": -1.16, "height_over_the_edge's_row_A": 1.83, "most_displaced_atom_of_the_slab": "Cu, by 0.13 Å", "adatom's_Bader_charge_e": -0.06, "adatom's_Hirshfeld_moment_muB": 0.0, "cell's_moment_muB": 1.07, "change_in_the_work_function_eV": -0.26, "atoms_around_the_adatom_A": "Mo 0.00 0.00 0.00; Mo -0.76 -1.52 -1.51; Mo 0.90 0.99 -1.93; Cu 1.89 -1.44 -1.47; Mo -1.82 0.98 -1.88; Mo 0.06 -0.72 -3.79; Cu -3.49 -1.49 -1.57"}, "saddle of the descent by a hop": {"energy_over_the_terrace_site_eV": 2.269, "nearest_neighbours_A": "1 Mo at 2.23, 1 Cu at 2.45", "distance_beyond_the_edge's_row_A": 0.78, "height_over_the_edge's_row_A": 1.75, "most_displaced_atom_of_the_slab": "Mo, by 0.13 Å", "adatom's_Bader_charge_e": 0.17, "adatom's_Hirshfeld_moment_muB": 2.5, "cell's_moment_muB": 3.42, "change_in_the_work_function_eV": -0.38, "adatom's_rough_share_of_the_motion_along_the_path": 0.94, "atoms_around_the_adatom_A": "Mo 0.00 0.00 0.00; Mo -1.32 0.45 -1.74; Cu 1.50 0.45 -1.88; Mo 0.35 2.88 -2.24; Mo 0.35 -1.33 -3.51; Mo -0.46 1.22 -4.08"}, "saddle of the descent by exchange": {"energy_over_the_terrace_site_eV": 0.98, "nearest_neighbours_A": "1 Mo at 2.31, 1 Mo at 2.46, 1 Mo at 2.53", "distance_beyond_the_edge's_row_A": -0.91, "height_over_the_edge's_row_A": 1.28, "most_displaced_atom_of_the_slab": "Mo, by 0.95 Å, with its neighbours 1 Mo at 2.31, 1 Mo at 2.43, 1 Mo at 2.65 Å", "adatom's_Bader_charge_e": -0.05, "adatom's_Hirshfeld_moment_muB": 0.0, "cell's_moment_muB": 1.27, "change_in_the_work_function_eV": -0.26, "adatom's_rough_share_of_the_motion_along_the_path": 0.23, "atoms_around_the_adatom_A": "Mo 0.00 0.00 0.00; Mo -0.43 -2.07 -0.94; Mo 1.28 1.49 -1.48; Mo -1.56 1.35 -1.48; Cu 2.19 -1.08 -1.03; Mo 0.32 -0.44 -3.08; Cu -2.99 -1.13 -1.01; Mo -2.41 -0.34 -3.32"}, "site at the step's foot": {"energy_over_the_terrace_site_eV": -0.687, "nearest_neighbours_A": "1 Mo at 2.38, 1 Mo at 2.51, 1 Mo at 2.59", "distance_beyond_the_edge's_row_A": 2.47, "height_over_the_edge's_row_A": -0.09, "most_displaced_atom_of_the_slab": "Mo, by 0.15 Å", "adatom's_Bader_charge_e": -0.11, "adatom's_Hirshfeld_moment_muB": 0.01, "cell's_moment_muB": 1.29, "change_in_the_work_function_eV": -0.13, "atoms_around_the_adatom_A": "Mo 0.00 0.00 0.00; Mo 0.81 0.68 -2.13; Mo -0.93 2.31 -0.33; Mo -1.02 -1.76 -1.60; Mo -2.00 0.71 -2.02; Cu 1.76 2.40 -0.33; Mo 1.72 -1.86 -1.62; Mo -0.09 3.19 -2.54; Mo 3.51 0.72 -2.04; Mo -0.15 -0.99 -4.01"}, "saddle along the step's foot": {"energy_over_the_terrace_site_eV": -0.002, "nearest_neighbours_A": "1 Mo at 2.36, 1 Mo at 2.45, 1 Mo at 2.64", "distance_beyond_the_edge's_row_A": 2.55, "height_over_the_edge's_row_A": -0.13, "most_displaced_atom_of_the_slab": "Mo, by 0.15 Å", "adatom's_Bader_charge_e": -0.07, "adatom's_Hirshfeld_moment_muB": 0.0, "cell's_moment_muB": 1.15, "change_in_the_work_function_eV": -0.11, "adatom's_rough_share_of_the_motion_along_the_path": 0.92, "atoms_around_the_adatom_A": "Mo 0.00 0.00 0.00; Mo -0.44 0.85 -2.16; Mo 0.56 -1.77 -1.60; Mo 0.70 2.53 -0.32; Mo 2.33 0.72 -1.98; Mo -2.14 -1.73 -1.60; Cu -1.99 2.47 -0.35; Mo -3.12 0.74 -2.00; Mo 3.28 -1.76 -1.62"}, "rearranged structure": {"energy_over_the_terrace_site_eV": -1.184, "nearest_neighbours_A": "1 Mo at 2.53, 1 Mo at 2.63, 1 Mo at 2.64, 1 Mo at 2.65, 1 Cu at 2.66, 1 Mo at 2.67, 1 Mo at 2.99", "distance_beyond_the_edge's_row_A": -0.01, "height_over_the_edge's_row_A": 0.07, "most_displaced_atom_of_the_slab": "Cu, by 2.63 Å, with its neighbours 1 Mo at 2.47, 1 Mo at 2.63, 1 Mo at 2.66, 1 Mo at 2.78 Å", "adatom's_Bader_charge_e": -0.06, "adatom's_Hirshfeld_moment_muB": -0.01, "cell's_moment_muB": 1.0, "change_in_the_work_function_eV": 0.01, "atoms_around_the_adatom_A": "Mo 0.00 0.00 0.00; Mo 0.88 0.74 -2.26; Mo -2.63 -0.02 -0.04; Mo -0.90 -1.80 -1.71; Mo -0.87 2.47 -0.43; Cu 0.85 -2.50 0.35; Mo 2.67 -0.05 -0.02; Mo -1.82 0.74 -2.25; Mo 1.85 2.42 -0.42; Mo 1.87 -1.77 -1.78"}}, "clean_surface": {"work_function_eV": {"r²SCAN+rVV10": 4.49, "PBEsol": 4.48, "RPBE": 4.21}, "largest_Hirshfeld_moment_of_an_atom_muB": {"r²SCAN+rVV10": 0.29, "PBEsol": 0.0, "RPBE": 0.0}}, "free_atom": {"moment_muB": {"r²SCAN+rVV10": 6.0, "PBEsol": 6.0, "RPBE": 6.0}}, "notes_on_the_results": {"doubts": ["The search met a structure in which the atom has gone beneath the surface, or displaced or reacted with its atoms, and which is 0.50 eV lower in r²SCAN+rVV10 and 0.51 eV lower in PBEsol. So any barriers are those of a metastable adatom, and the barrier to that structure, which wasn't calculated, may be lower.", "The clean slab is magnetic in r²SCAN+rVV10 (up to 0.29 μB on an atom), but not in PBEsol and RPBE. That magnetism may be an error of the functional, which its values then carry."]}, "run_times": ["r²SCAN+rVV10 relaxation of a bulk metal in the DFT code (1 atoms): 9 s on 8 vCPUs (AMD EPYC).", "r²SCAN+rVV10 relaxation of a clean slab (80 atoms): 2,210 s on 16 vCPUs (Intel Xeon).", "search for sites and paths on the learned potential PET-MAD-S v1.6.0 (81 atoms): 805 s on 8 vCPUs (AMD EPYC).", "r²SCAN+rVV10 single points that steer the search in the DFT code, 16 runs (81 atoms): 477 to 2,999 s each on 16 vCPUs (AMD EPYC, Intel Xeon).", "search for sites and paths on the learned potential PET-OMAD-S v1.0.0, corrected to the DFT points so far, 14 runs (81 atoms): 170 to 975 s each on 16 vCPUs (AMD EPYC, Intel Xeon).", "search for sites and paths on the learned potential PET-OMAD-S v1.0.0, corrected to the DFT points so far, 13 runs (81 atoms): 167 to 710 s each on 8 vCPUs (AMD EPYC, Intel Xeon).", "r²SCAN+rVV10 points that settle a minimum, and its search for lower states, in the DFT code, 5 runs (81 atoms): 1,380 to 3,190 s each on 16 vCPUs (AMD EPYC, Intel Xeon).", "r²SCAN+rVV10 points that settle a saddle, and its search for lower states, in the DFT code, 7 runs (81 atoms): 1,137 to 5,941 s each on 16 vCPUs (AMD EPYC, Intel Xeon).", "r²SCAN+rVV10 single point of a clean slab, with the search for lower states, in the DFT code (80 atoms): 1,828 s on 16 vCPUs (Intel Xeon).", "r²SCAN+rVV10 states of a free atom in the DFT code (1 atoms): 25 s on 8 vCPUs (AMD EPYC).", "r²SCAN+rVV10 single points for the adatom's vibrations in the DFT code, 6 runs (81 atoms): 868 to 2,085 s each on 16 vCPUs (AMD EPYC, Intel Xeon).", "PBEsol relaxation of a bulk metal in the DFT code (1 atoms): 7 s on 8 vCPUs (AMD EPYC).", "PBEsol relaxation of a clean slab, 2 runs (80 atoms): 138 to 780 s each on 16 vCPUs (AMD EPYC 9755).", "PBEsol single point of a clean slab, with the search for lower states, in the DFT code (80 atoms): 917 s on 16 vCPUs (AMD EPYC 9755).", "PBEsol states of a free atom in the DFT code (1 atoms): 10 s on 8 vCPUs (AMD EPYC).", "PBEsol points that settle a minimum, and its search for lower states, in the DFT code, 5 runs (81 atoms): 656 to 1,390 s each on 16 vCPUs (AMD EPYC 9755, Intel Xeon).", "PBEsol points that settle a saddle, and its search for lower states, in the DFT code, 9 runs (81 atoms): 486 to 3,511 s each on 16 vCPUs (AMD EPYC, AMD EPYC 9755, Intel Xeon).", "PBEsol single points that steer the search in the DFT code, 4 runs (81 atoms): 153 to 472 s each on 16 vCPUs (AMD EPYC, AMD EPYC 9755).", "PBEsol single points that steer the search in the DFT code, 8 runs (81 atoms): 12 to 25 s each on one H100.", "PBEsol points that settle a saddle, and its search for lower states, in the DFT code, 5 runs (81 atoms): 43 to 75 s each on one H100.", "RPBE relaxation of a bulk metal in the DFT code (1 atoms): 7 s on 8 vCPUs (AMD EPYC).", "RPBE relaxation of a clean slab, 2 runs (80 atoms): 120 to 898 s each on 16 vCPUs (AMD EPYC).", "RPBE single point of a clean slab, with the search for lower states, in the DFT code (80 atoms): 511 s on 16 vCPUs (AMD EPYC).", "RPBE states of a free atom in the DFT code (1 atoms): 9 s on 8 vCPUs (AMD EPYC).", "RPBE points that settle a minimum, and its search for lower states, in the DFT code, 4 runs (81 atoms): 576 to 1,694 s each on 16 vCPUs (AMD EPYC, AMD EPYC 9755, Intel Xeon).", "RPBE points that settle a saddle, and its search for lower states, in the DFT code, 7 runs (81 atoms): 667 to 2,159 s each on 16 vCPUs (AMD EPYC, AMD EPYC 9755, Intel Xeon).", "RPBE single points that steer the search in the DFT code, 8 runs (81 atoms): 152 to 581 s each on 16 vCPUs (AMD EPYC, Intel Xeon).", "r²SCAN+rVV10 single points that steer the search in the DFT code (81 atoms): 26 s on one H100.", "r²SCAN+rVV10 points that settle a saddle, and its search for lower states, in the DFT code (81 atoms): 104 s on one H100.", "PBEsol points that settle a minimum, and its search for lower states, in the DFT code, 2 runs (81 atoms): 36 to 75 s each on one H100.", "RPBE points that settle a saddle, and its search for lower states, in the DFT code (81 atoms): 100 s on one H100."]}